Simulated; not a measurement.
{"formula": "C4H14N2O11S2U", "space_group": "C2/c", "property": "effective masses", "method": {"name": "r²SCAN+rVV10 without spin–orbit coupling or phonons, as the bare bands' conductivity masses, averaged over each edge's carriers at 300 K", "program": "The DFT code and BoltzTraP2 26.3.1"}, "notes": ["A carrier's mass is the harmonic mean over directions.", "The distance to the next band is the least at one k-point, among the states within 0.1 eV of the edge.", "A density-of-states mass gives the effective density of states at 300 K, and can lie under the conductivity mass where a band isn't parabolic.", "Values are capped at 50 mₑ. A heavier mass is only rough, and the interpolation's noise can make it far too light.", "In reality an actinide's 5f bands are much changed by spin–orbit coupling and by correlation, which are left out, so the figures for any edge that is made of them are only a rough guide.", "Coordinates of k are in the reciprocal axes of the conventional cell.", "The remaining notes are on the crystal's structure and ground state.", "The gap in r²SCAN+rVV10 is typically 20 to 30% too narrow, by our tests.", "With spin–orbit coupling a gap in r²SCAN+rVV10 is usually too narrow, so it needn't be nearer the real one than the gap without."], "caution": "Some of these results are doubtful; see the notes after them.", "structure": {"cell": {"a": 14.643, "b": 7.604, "c": 11.677, "beta": 105.85}, "sites": [["N", "8f", 0.2271, 0.0772, 0.0337], ["H", "8f", 0.026, 0.012, 0.6965], ["H", "8f", 0.12, 0.1962, 0.8996], ["H", "8f", 0.1777, 0.0063, 0.555], ["H", "8f", 0.1737, 0.2845, 0.1133], ["H", "8f", 0.184, 0.0268, 0.85], ["H", "8f", 0.2118, 0.4945, 0.9589], ["H", "8f", 0.2277, 0.3261, 0.7908], ["U", "4e", 0, 0.3801, 0.25], ["C", "8f", 0.1901, 0.1399, 0.9086], ["C", "8f", 0.243, 0.2264, 0.1199], ["O", "4e", 0, 0.06, 0.25], ["O", "8f", 0.0003, 0.2728, 0.4384], ["O", "8f", 0.0073, 0.3677, 0.6354], ["O", "8f", 0.0904, 0.1063, 0.6082], ["O", "8f", 0.1268, 0.3801, 0.2953], ["O", "8f", 0.149, 0.3897, 0.5647], ["S", "8f", 0.0651, 0.286, 0.562]], "relaxed_in": "r²SCAN+rVV10", "starting_structure": "a measured one from the Crystallography Open Database"}, "values": {"electron_mass_mₑ": "over 50", "electron_masses_by_direction_mₑ": {"along b": "over 50", "along c": "over 50", "normal to the bc plane": "over 50"}, "electron_density_of_states_mass_mₑ": 42, "effective_density_of_conduction_states_at_300_K_per_cm3": 6.8e+21, "conduction_bottom_at": "Γ", "distance_to_the_next_conduction_band_eV": 0.0, "hole_mass_mₑ": 13, "hole_masses_by_direction_mₑ": {"along c": 5.7, "along b": 20, "normal to the bc plane": "over 50"}, "hole_density_of_states_mass_mₑ": 11, "effective_density_of_valence_states_at_300_K_per_cm3": 8.9e+20, "valence_top_at": "Γ", "distance_to_the_next_valence_band_eV": 0.0}, "ground_state": {"method": "r²SCAN+rVV10", "program": "dft", "energy_above_hull_meV_per_atom": 96, "magnetic_order": "none"}, "notes_on_the_results": {"notes": ["Electrons, whose edge lies at Γ: 1300 mₑ along b, 1400 along c and 52000 normal to the bc plane, with a harmonic mean of 2000. Their density-of-states mass, with all bands and valleys, is 42.1 mₑ. At the edge's own wavevector, the next band lies 0.01 eV higher. Among the states within 0.1 eV of the edge, that vertical distance falls to zero.", "Holes, whose edge lies at Γ: 5.68 mₑ along c, 20.2 along b and 350 normal to the bc plane, with a harmonic mean of 13.1. Their density-of-states mass, with all bands and valleys, is 10.8 mₑ. At the edge's own wavevector, the next band lies 0.12 eV lower. Among the states within 0.1 eV of the edge, that vertical distance falls to zero.", "With spin–orbit coupling the conduction bottom is at the zone-boundary point k = (1, 0, 0), so the electrons' masses may differ from these.", "With spin–orbit coupling the valence top is at the zone-boundary point k = (1, 0, 0), so the holes' masses may differ from these.", "The remaining notes are on the crystal's structure and ground state.", "The ground state's band edges weren't searched for again with spin–orbit coupling, so its gap with that may be too wide."], "on_the_method": {"known_error": "We have no test on bands as narrow as its electrons' and holes', whose masses depend strongly on the functional, and whose real carriers often hop as small polarons."}}, "run_times": {"this_property": ["r²SCAN+rVV10 single point with band energies, 5 runs (68 atoms, 18 k-points): from 21 s (bands at 32 k-points) to 86 s (bands at 320 k-points) on 16 vCPUs (AMD EPYC), summing to 4.0 min.", "BoltzTraP2, band interpolation and Boltzmann transport (68 atoms, 19 bands, 225 irreducible k-points): 7 s on 4 vCPUs (AMD EPYC).", "Together these used 64 vCPU-minutes."]}}